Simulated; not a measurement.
{"formula": "Y2FeAlO6", "space_group": "P2_1/c", "property": "relaxed structure and formation energy", "method": {"name": "r²SCAN+U (U = 2.5 eV on Fe)", "program": "dft", "known_error": "On oxides and halides with a U in our tests, it missed measured formation enthalpies by 0.03 eV per atom and volumes by 1% on average. Its competing phases and elements may have used any of our builds. Put on one zero, their energies agreed within 0.13 meV per atom in nine of ten, but about one magnetic run in fifty ended in another state."}, "notes": ["A learned potential took the relaxation's first steps, and DFT finished it. No distortion of lower symmetry was looked for, except any that an order of spins or orbitals brings, so the crystal may be unstable against one.", "The hull is built from a list of measured and predicted phases of these elements, in the same method. Most of those were relaxed by a learned potential and then loosely by DFT, which in a few left the potential's cell as it was.", "The energies of the metals with a U, and of O₂, F₂ and Cl₂, each have a shift that is fitted to measured formation enthalpies.", "A label such as O1 counts that element's sites, in the structure's order.", "The formation energy is relative to hcp Y (ferromagnetic in r²SCAN, unlike the real metal; the moments lower that metal by about 40 meV per Y atom), Fe's fitted energy, fcc Al and O₂'s fitted energy.", "Our list of phases has no other structure of this formula, so none was compared.", "Its gap is called direct or indirect in the zone of the magnetic cell, which is twice as large as the crystal's primitive cell and folds its bands.", "In our tests on oxides, the gap in r²SCAN with a U missed measured ones by 0.5 eV on average, and was about as often too wide as too narrow.", "r²SCAN+U can choose the wrong magnetic order, or give one to a crystal that really has none."], "values": {"formation_energy_eV_per_atom": -3.283, "energy_above_hull_meV_per_atom": 16, "band_gap_eV": 2.77, "gap_is_direct": true, "least_direct_gap_eV": 2.77, "density_g_per_cm3": 5.5, "volume_Å3_per_atom": 10.78, "magnetic_order": "antiferromagnetic", "kind_of_order_is_decided_in_this_method": true, "net_moment_μB_per_formula_unit": 0.0, "dimensions_of_bonding": 3, "is_polar": false, "nearest_neighbours_Å": {"Al–O": 1.9, "Fe–O": 2.01, "Y–O": 2.24}, "neighbours": {"Y": "8 O at 2.24 to 2.64 Å [1 more O at 3.10 Å]", "Fe": "6 O (2 at 2.01, 2 at 2.02 and 2 at 2.04 Å) [FeO₆ octahedron]", "Al": "6 O (2 at 1.90, 2 at 1.91 and 2 at 1.93 Å) [AlO₆ octahedron]", "O1": "1 Al at 1.91 Å, 1 Fe at 2.04 Å and 3 Y (1 at 2.28, 1 at 2.48 and 1 at 2.63 Å)", "O2": "1 Al at 1.93 Å, 1 Fe at 2.02 Å (Al–O–Fe 147°) and 3 Y (1 at 2.28, 1 at 2.48 and 1 at 2.64 Å)", "O3": "1 Al at 1.90 Å, 1 Fe at 2.01 Å and 2 Y at 2.24 and 2.30 Å"}, "shortest_distances_of_other_pairs_Å": {"Y–Fe": 3.04, "Y–Al": 3.04, "Y–Y": 3.68, "Fe–Al": 3.75}, "lowest_mixture_of_other_formulas": [{"formula": "YAlO3", "space_group": "Pnma", "share_of_atoms": 0.5, "formation_energy_eV_per_atom": -3.727, "structure_is_from": "the Materials Project"}, {"formula": "YFeO3", "space_group": "Pnma", "share_of_atoms": 0.5, "formation_energy_eV_per_atom": -2.871, "structure_is_from": "the Materials Project"}], "energy_above_that_mixture_meV_per_atom": 16}, "structure": {"cell": {"a": 5.236, "b": 5.484, "c": 9.151, "beta": 124.89}, "sites": [["Y", "4e", 0.2339, 0.0634, 0.7498], ["Fe", "2a", 0, 0, 0], ["Al", "2d", 0.5, 0, 0.5], ["O", "4e", 0.1544, 0.1923, 0.4491], ["O", "4e", 0.2566, 0.7065, 0.4466], ["O", "4e", 0.3578, 0.0323, 0.2576]], "relaxed_in": "r²SCAN+U (U = 2.5 eV on Fe)", "before_relaxation": {"source": "a guess, made by putting other elements into another crystal's structure, and relaxing or resizing it with learned potentials", "space_group": "P2_1/c", "cell": {"a": 5.182, "b": 5.412, "c": 9.04, "beta": 124.86}, "sites": [["Y", "4e", 0.2353, 0.0604, 0.7503], ["Fe", "2a", 0, 0, 0], ["Al", "2d", 0.5, 0, 0.5], ["O", "4e", 0.1553, 0.1995, 0.4519], ["O", "4e", 0.2549, 0.7061, 0.4512], ["O", "4e", 0.3471, 0.0272, 0.254]]}}, "notes_on_the_results": {"notes": ["Through its 8 O, Y shares faces with 1 Fe and 1 Al, edges with 4 Y, 2 Fe and 2 Al, and corners with 6 Y, 1 Fe and 1 Al. Through its 6 O, Fe shares faces with 2 Y, edges with 4 Y, and corners with 2 Y and 6 Al. Through its 6 O, Al shares faces with 2 Y, edges with 4 Y, and corners with 2 Y and 6 Fe.", "The relaxed crystal is itself among the listed phases, one built by analogy with a form of Tb₂FeAlO₆.", "Occupations of the d shells' natural orbitals, out of 1 for each spin, with U = 2.5 eV on Fe: Fe, majority 1.00 × 3, 0.99 × 2 and minority 0.26, 0.25, 0.11, 0.09, 0.08."]}, "run_times": {"relaxation_and_ground_state": ["The learned potential PET-OMat, first guess at the structure, which DFT may not use (20 atoms): 10 s on 4 vCPUs (AMD EPYC).", "r²SCAN+U single point, 5 runs (20 atoms, 48 k-points): from 14 s (light settings) to 39 s (spin-polarised) on 4 vCPUs (AMD EPYC), summing to 1.7 min.", "r²SCAN+U single point, 10 runs (spin-polarised): from 9 s (20 atoms, 48 k-points, light settings) to 37 s (40 atoms, 96 k-points) on 16 vCPUs (AMD EPYC), summing to 3.1 min.", "r²SCAN+U relaxation, 2 runs (20 atoms, 48 k-points, spin-polarised): 13 s (6 steps) and 40 s (8 steps) on 16 vCPUs (AMD EPYC).", "r²SCAN+U search for the lowest filling of the orbitals (20 atoms, 12 k-points, spin-polarised, light settings): 52 s on 4 vCPUs (AMD EPYC).", "r²SCAN+U single point with band energies, 2 runs (40 atoms, 96 k-points, spin-polarised): 38 s (bands at 7 k-points) and 87 s (bands at 68 k-points) on 16 vCPUs (AMD EPYC).", "Together these used 1.8 vCPU-hours."]}}